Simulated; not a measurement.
{"formula": "CaYCo", "space_group": "C2/m", "property": "orbital make-up of the electronic states", "method": {"name": "r²SCAN, with Löwdin's projections of the states", "program": "our DFT code", "known_error": "In our tests on 61 crystals, our DFT code and VASP agreed within 0.05 eV on a centre and 1 point on a share nine times in ten, but another choice of orbitals often changes a share by 10 to 60% of itself, and typically moves a centre by 0.1 eV, or by 0.3 for an early metal's d and 0.7 for a metal's p."}, "notes": ["Our DFT code projects the states on free atoms' orbitals, made orthogonal by Löwdin's method, and our own script averages over energy, so counts and shares are approximate.", "A shell's centre is the mean energy of the middle 80% of its filled states, over all its element's atoms, and its marks are the means around their 10% and 90% points. Its count includes its share of the bonds, so a formally empty shell has one too.", "Energies are from the Fermi level, and states are counted down to −12 eV, or −17 for Y 4d. A shell may have gaps between its marks, so its centre is a mean and needn't be a level. Weight in a distant band can pull a mark far out, and the centre too.", "Densities of states are of both spins, and are converged to about 5%, except beside narrow peaks and in dips. Those at the Fermi level are averaged over about 0.1 eV, so beside a steep edge they take in its tail.", "The rest of the states lies in shells that aren't named, such as most elements' outer s, or in no orbital, as between the atoms. Most metals' empty p shells aren't projected on, so their neighbours' counts and shares take in part of that weight.", "The empty d shell of Ca is projected on for the shares, and not for the counts.", "The d shells of Ca and Y are wide enough to take in part of the neighbours' states, so their weight in the filled states and at the Fermi level can be too high.", "The remaining notes are on the crystal's structure and ground state.", "r²SCAN puts the magnetic metals Cr, Fe and Co too low in energy beside many of their compounds, so one that has been made can seem unstable, most of all where that element is among its competing phases.", "r²SCAN can give a metal moments that are too large, or that the real one lacks, and can choose the wrong order."], "structure": {"cell": {"a": 15.303, "b": 3.9, "c": 5.614, "beta": 101.26}, "sites": [["Ca", "4i", 0.0829, 0, 0.2931], ["Y", "4i", 0.3347, 0, 0.1619], ["Co", "4i", 0.2589, 0, 0.605]], "relaxed_in": "r²SCAN", "starting_structure": "a calculated one from the Alexandria database"}, "values": {"filled_shells": {"Y 4d": {"electrons_per_atom": 2.2, "centre_eV": -1.38, "lower_mark_eV": -3.1, "upper_mark_eV": -0.3}, "Co 3d": {"electrons_per_atom": 7.9, "centre_eV": -2.16, "lower_mark_eV": -3.6, "upper_mark_eV": -0.8}}, "states_at_the_fermi_level_per_eV_per_atom": 0.62, "mean_states_per_eV_per_atom_in_ranges_from_the_fermi_level": {"−1.5 to 0 eV": 0.97, "−0.3 to 0 eV": 0.52, "0 to 0.3 eV": 0.63, "0 to 1.5 eV": 1.18}, "shares_at_the_fermi_level_percent": {"Y 4d": 40, "Co 3d": 19, "Ca 3d": 18, "the rest": 24}, "states_at_the_fermi_level_per_eV_per_atom_of_its_element": {"Ca 3d": 0.33, "Y 4d": 0.74, "Co 3d": 0.35}}, "ground_state": {"method": "r²SCAN", "program": "our DFT code", "energy_above_hull_meV_per_atom": 99, "magnetic_order": "antiferromagnetic"}, "notes_on_the_results": {"notes": ["Within 1.5 eV of the Fermi level the density of states, per eV and atom and averaged over about 0.1 eV, is highest (1.56) at +1.05 eV. Within 1.5 eV of the Fermi level it is lowest (0.51) at −0.25 eV."]}, "run_times": {"this_property": ["Our DFT code, r²SCAN single point with density of states, 2 runs (12 atoms, 10×10×10 k-mesh, 17×17×17 k-mesh for the density of states, spin-polarised): 6.4 to 11 min each on 16 vCPUs (Intel Xeon).", "Of these, the runs added for the analysis of the shells (methods run: r²SCAN) used 1.7 vCPU-hours.", "Of these, the runs added for the analysis of the Fermi level (methods run: r²SCAN) used 3.0 vCPU-hours.", "A calculation may also rest on runs that weren't added for it."]}}